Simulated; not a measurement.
{"property": "formation energy and charge levels of a defect in a 2D semiconductor or insulator", "host": "monolayer MoSe₂ (2H)", "formula": "MoSe2", "defect": "Al on a site of Mo beside O on a site of Se", "symbol": "Al_Mo–O_Se", "series": ["Atoms on a site of Mo, beside O on a site of Se, in monolayer MoSe₂, with what is put in changing", "Monolayers with Al on the site of a cation beside O on the site of an anion, with the host changing"], "method": "Plane-wave PAW DFT in our DFT code, on a free-standing monolayer that repeats only in its plane, with no symmetry and no vibrations. r²SCAN+rVV10 made 91 rough relaxations in a cell of 48 sites at one k-point, from different sites, remade bonds, random moves and net spins, and from the lowest neutral shapes among 120 relaxations in a learned potential. The search had no starts from the learned potential PET-MAD. In 3,051 other cases its starts gave a neutral form over 0.1 eV (4% of a typical gap) below the other first starts' in 1.0%, and such a form of another defect in 2.4%. That test covered only neutral states. r²SCAN+rVV10 relaxed the lowest few at each charge in the main cell of 108 sites at Γ, and HSE06, which has no dispersion here, relaxed the lowest few of those, and each charge's shape at the next. r²SCAN+rVV10 also tried HSE06's lowest. rev-vdW-DF2 relaxed only r²SCAN+rVV10's lowest, or failing that HSE06's. Each of these three functionals has its own lattice, which is held. Forces were brought under 0.025 eV/Å. The charges from −2 to +2 were tried. The screened hybrid is a single point on HSE06's structure. It is r²SCAN with a share of exact exchange that follows the sheet's calculated screening, from 6% at short range to 100% at long range. Spin–orbit coupling is only in the values that name it, which are single points with any moment along the normal. Each listed charge's lowest state in the main cell was tested by our DFT code's search for lower electronic states. A charged cell is corrected to a lone defect by our own form of the dielectric-slab correction (after Komsa and others, Phys. Rev. X 4, 031044), with r²SCAN+rVV10's static polarisabilities and the far atoms' potentials.", "lab_check_and_known_error": "This kind missed its lab check for levels, sites and ionisation energies, and passed it for the type of doping. The levels were measured by tunnelling in Mo and W dichalcogenides on substrates, while these sheets are free, and are themselves uncertain by 0.1 to 0.35 eV. With spin–orbit shifts added, HSE06's one-electron levels missed 21 measured depths by 0.30 eV on average (14% of the gap, against a mark of 10%), mostly by being shallower, and ordered 87% of clearly different pairs rightly. Its charge transition levels missed 12 by 0.29 eV (15%), the screened hybrid's by 0.27 (14%), and both ordered only 55% rightly. HSE06 had the measured type of doping in 24 of 26 cases, and the site, shape or spin in 10 of 14, some of them measured on thicker crystals, and two hosts' ionisation energies missed by 3% on average. Before doubtful measurements were set aside those were 25 of 29, 10 of 15 and, for three hosts, 6%. No formation energy was checked against a measurement. In r²SCAN+rVV10, and mostly in Mo and W dichalcogenides, a cell about twice as large moved formation energies and levels by 0.02 eV on average (under 1% of the mean energy or gap), though a shallow carrier's can move by 0.2. In that functional VASP repeated 49 formation energies to 0.02 eV on average (0.7% of their mean size), and 99 levels to under 0.01 eV (0.3% of the gap). In 59 cases from across this kind, a search with three times the starts found an HSE06 state that was over 0.1 eV lower (4% of a typical gap) at 10 of 195 charges, by up to 0.85 eV, though at none in a Mo or W dichalcogenide.", "definitions": "A defect counts as named while its guests stay near their sites and no other atom leaves its own by most of a bond. Other defects of the same atoms, such as swaps, weren't searched in full. Charge transition levels are thermodynamic, between the lowest shapes and spins found at each charge, and include the weakly screened energy of charging a sheet in vacuum. Of the band gaps, only the screened hybrid's and G₀W₀'s have that energy too, so a level just beyond another method's edge (a negative depth) can be inside a free sheet's gap. The screened hybrid's depths can be a few tenths of an eV too large, as its gap is mostly wider than G₀W₀'s and lacks spin–orbit coupling. A substrate or a dielectric would narrow the gap, and make donors and acceptors shallower. A carrier spreads over the cell if its mean weight on the outer half of the atoms is over 60% of that on all. A charge that is only such a carrier isn't counted, and a method that doesn't hold a charge has no value for its levels. A defect that is positive at mid-gap acts as a donor, and one that is negative as an acceptor, while a neutral one may still be a deep trap. There two charges are given where a level lies within 0.1 eV, and a neutral defect's spread carrier counts as given up. The screening length is 2π times the in-plane polarisability. One-electron levels are Kohn–Sham eigenvalues above that method's valence band, aligned by the far atoms with no charge correction. They're among the ten bands on either side of the last filled one, less those that spread over the cell. Without spin or spin–orbit coupling each holds two electrons. HSE06's solid reservoirs have r²SCAN+rVV10's cells, which are scaled to its own minimum unless they hold layers, chains or molecules. In a limit that is rich in one of the host's elements, the monolayer sets the other's, and no further compound is considered. A method in which the monolayer is unstable against its elements has no such limits. Heights count from the bent sheet, and nearest atoms are in Å from the defect's middle, with z along the normal. Moments are Hirshfeld's. A small v is a vacancy.", "notes": ["Al_Mo–O_Se(+1) is counted, in r²SCAN+rVV10 and the runs that start from it, with a net spin of 0 μB.", "Al_Mo–O_Se(+1) has another spin within 0.05 eV in HSE06, so its spin is undecided.", "Al_Mo–O_Se(0) has another spin within 0.05 eV in HSE06, so its spin is undecided.", "Al_Mo–O_Se(-1) has another spin within 0.05 eV in HSE06, so its spin is undecided.", "In HSE06 the level to the charge +2 lies well inside the valence band, and isn't listed.", "In HSE06 the charge -2 is stable over less than 0.15 eV, which is within the method's error."], "host_values": {"lattice_constants_Å": {"HSE06": [3.281], "r²SCAN+rVV10": [3.304], "rev-vdW-DF2": [3.304]}, "bonds_in_HSE06_Å": {"Mo–Se": [2.51]}, "band_gap_eV": {"HSE06": 1.98, "screened hybrid": 2.44, "r²SCAN+rVV10": 1.57, "rev-vdW-DF2": 1.49, "r²SCAN+rVV10 with spin–orbit coupling": 1.46, "G₀W₀ from r²SCAN, on HSE06's structure": 2.18}, "valence_band_from_the_vacuum_eV": {"HSE06": -5.72, "screened hybrid": -5.99, "r²SCAN+rVV10": -5.58, "rev-vdW-DF2": -5.53, "r²SCAN+rVV10 with spin–orbit coupling": -5.48}, "static_screening_length_in_r²SCAN+rVV10_Å": 49.5, "carriers_trapped_by_the_perfect_sheet": {"about": "In the same cells and methods, the sheet with no defect was searched for a pair of holes or of electrons that traps itself, from joined atoms and broken bonds, and in HSE06 for a single carrier, from a few distortions. A positive depth means that they are lower trapped than in the band, and a negative one that the state is metastable. No barrier to trapping was calculated, and none of this was checked against a measurement.", "states": [{"carriers": "an electron", "structure_in_HSE06": "No bond is made or broken. The largest moment is 0.53 μB, on Mo.", "transition": "(0/-1)", "below_the_conduction_band_eV": {"HSE06": -0.29, "screened hybrid": -0.07}}]}, "formation_energy_eV_per_formula_unit": {"HSE06": -2.31, "r²SCAN+rVV10": -2.05, "rev-vdW-DF2": -1.85}}, "formation_energy_when_neutral_eV": {"from fcc Al, O₂ gas, bcc Mo and solid Se (P3_121)": {"HSE06": 1.21, "r²SCAN+rVV10": 0.67, "rev-vdW-DF2": 0.7}, "on the two limits": "They are lower bounds, since a guest's own compounds with the host's elements may form first, which can raise them by several eV.", "Mo-rich, with Al from fcc Al and O from O₂ gas": {"HSE06": 0.06, "r²SCAN+rVV10": -0.35, "rev-vdW-DF2": -0.23}, "Se-rich, with Al from fcc Al and O from O₂ gas": {"HSE06": -1.1, "r²SCAN+rVV10": -1.37, "rev-vdW-DF2": -1.15}}, "energy_to_part_it_into_its_two_neutral_defects_eV": {"HSE06": 0.51, "r²SCAN+rVV10": 0.46, "rev-vdW-DF2": 0.45}, "charge_with_the_Fermi_level_at_mid_gap": {"HSE06": "0 or -1", "screened hybrid": "0 or -1", "r²SCAN+rVV10": "0 or -1", "rev-vdW-DF2": "0 or -1"}, "charges_stable_within_the_gap": {"HSE06": [0, -1, -2], "screened hybrid": [1, 0, -1, -2]}, "charge_transition_levels": [{"transition": "(+1/0)", "caution": "Some of these results are doubtful; see the notes after them.", "from_the_vacuum_eV": {"HSE06": -5.74, "screened hybrid": -5.72, "r²SCAN+rVV10": -5.7, "rev-vdW-DF2": -5.61, "r²SCAN+rVV10 with spin–orbit coupling": -5.68}, "above_the_valence_band_eV": {"HSE06": -0.02, "screened hybrid": 0.27, "r²SCAN+rVV10": -0.12, "rev-vdW-DF2": -0.08, "r²SCAN+rVV10 with spin–orbit coupling": -0.2}, "below_the_conduction_band_eV": {"HSE06": 1.99, "screened hybrid": 2.17, "r²SCAN+rVV10": 1.69, "rev-vdW-DF2": 1.57, "r²SCAN+rVV10 with spin–orbit coupling": 1.67}, "notes_on_the_results": {"caution": ["At the charge +1, r²SCAN+rVV10 has another shape or spin than HSE06, and rev-vdW-DF2 starts from that."]}}, {"transition": "(0/-1)", "from_the_vacuum_eV": {"HSE06": -4.69, "screened hybrid": -4.71, "r²SCAN+rVV10": -4.73, "rev-vdW-DF2": -4.78, "r²SCAN+rVV10 with spin–orbit coupling": -4.72}, "above_the_valence_band_eV": {"HSE06": 1.03, "screened hybrid": 1.28, "r²SCAN+rVV10": 0.85, "rev-vdW-DF2": 0.75, "r²SCAN+rVV10 with spin–orbit coupling": 0.76}, "below_the_conduction_band_eV": {"HSE06": 0.94, "screened hybrid": 1.16, "r²SCAN+rVV10": 0.72, "rev-vdW-DF2": 0.74, "r²SCAN+rVV10 with spin–orbit coupling": 0.71}}, {"transition": "(-1/-2)", "from_the_vacuum_eV": {"HSE06": -3.8, "screened hybrid": -3.8, "r²SCAN+rVV10": -3.84, "rev-vdW-DF2": -3.91, "r²SCAN+rVV10 with spin–orbit coupling": -3.83}, "above_the_valence_band_eV": {"HSE06": 1.92, "screened hybrid": 2.19, "r²SCAN+rVV10": 1.74, "rev-vdW-DF2": 1.62, "r²SCAN+rVV10 with spin–orbit coupling": 1.65}, "below_the_conduction_band_eV": {"HSE06": 0.06, "screened hybrid": 0.25, "r²SCAN+rVV10": -0.17, "rev-vdW-DF2": -0.13, "r²SCAN+rVV10 with spin–orbit coupling": -0.19}}], "agreement_of_the_methods": "HSE06, r²SCAN+rVV10 and rev-vdW-DF2 agree on the sign of the formation energy from the elements, and span 0.54 eV, or 45% of the largest. HSE06, screened hybrid, r²SCAN+rVV10 and rev-vdW-DF2 agree on its charge at mid-gap, though a level lies close to there. From the vacuum, the 4 functionals' (+1/0) levels span 0.13 eV, or 7% of HSE06's gap. From the vacuum, the 4 functionals' (0/-1) levels span 0.09 eV, or 5% of HSE06's gap. From the vacuum, the 4 functionals' (-1/-2) levels span 0.11 eV, or 6% of HSE06's gap.", "states": [{"charge": 1, "method": "HSE06", "net_spin_μB": 2, "structure": "One Al lies 0.41 Å along the normal and 0.08 Å sideways from a site of Mo, with 1 O at 1.81 Å, 4 Se at 2.43, 2.45, 2.55 and 2.72 Å and 2 Mo at 3.24 Å. From it, that site's other neighbours are 1 Se at 3.20 Å. One O lies 0.83 Å inwards and 0.05 Å sideways from a site of Se, with 1 Al at 1.81 Å and 2 Mo at 2.06 and 2.10 Å. The two sites are 2.51 Å apart. The Al and the O are 1.81 Å apart.", "largest_moments_μB": ["Mo 0.56", "Mo 0.46", "Mo 0.43", "Mo 0.37", "Se 0.11", "Se 0.07", "Mo -0.06"], "Bader_charges_e": ["Al +2.32", "O -1.38"], "one_electron_levels_in_the_gap_eV": {"HSE06": ["0.71: up, empty, 63% on Mo, 32% on Se", "1.61: up, empty, 76% on Mo, 23% on Se", "0.71: down, empty, 59% on Mo, 37% on Se", "0.88: down, empty, 67% on Mo, 29% on Se", "1.14: down, empty, 68% on Mo, 27% on Se"], "r²SCAN+rVV10 with spin–orbit coupling": ["0.25: empty", "0.32: empty", "0.44: empty", "0.54: empty", "1.25: empty", "1.30: empty"]}, "charge_correction_eV": 0.68, "nearest_atoms": ["Al 0.01 -0.89 0.40", "O -0.01 0.89 0.75", "Mo -1.51 1.90 -0.23", "Mo 1.56 1.90 -0.19", "Se 1.50 -1.80 -1.46", "Se -1.65 -1.89 -1.51", "Se 1.73 -1.89 1.80", "Se -1.76 -1.92 1.74", "Se 0.01 1.16 -2.06", "Se -3.15 0.94 1.51", "Se -1.60 3.70 1.53", "Se 3.18 0.99 1.58", "Se 1.58 3.72 1.55", "Mo 1.66 -3.83 0.09", "Mo 3.33 -0.94 0.03", "Mo -1.71 -3.86 0.07", "Mo -3.38 -1.01 -0.03"], "next_states_found": [{"higher_by_eV": {"HSE06": 0.0}, "net_spin_μB": 0, "structure": "One Al lies 0.40 Å along the normal and 0.08 Å sideways from a site of Mo, with 1 O at 1.81 Å, 4 Se at 2.43, 2.45, 2.55 and 2.71 Å and 2 Mo at 3.24 Å. From it, that site's other neighbours are 1 Se at 3.19 Å. One O lies 0.83 Å inwards and 0.05 Å sideways from a site of Se, with 1 Al at 1.81 Å and 2 Mo at 2.06 and 2.09 Å. The two sites are 2.51 Å apart. The Al and the O are 1.82 Å apart. Its moments are opposed (a broken-symmetry state), so this isn't a true gap between multiplets."}, {"higher_by_eV": {"HSE06": 0.21}, "net_spin_μB": 0, "structure": "One Al lies 0.51 Å along the normal from a site of Mo, with 1 O at 1.82 Å and 4 Se at 2.40 (×2) and 2.62 (×2) Å. From it, that site's other neighbours are 1 Se at 3.44 Å. One O lies 0.88 Å inwards and 0.05 Å sideways from a site of Se, with 1 Al at 1.82 Å and 2 Mo at 2.07 Å. The two sites are 2.52 Å apart. The sheet bends by 0.2 Å across the cell. The Al and the O are 1.83 Å apart."}]}, {"charge": 0, "method": "HSE06", "net_spin_μB": 3, "structure": "One Al lies 0.11 Å along the normal and 0.16 Å sideways from a site of Mo, with 1 O at 1.84 Å, 5 Se at 2.52 (×2), 2.58 (×2) and 2.76 Å and 2 Mo at 3.13 Å. One O lies 0.79 Å inwards and 0.05 Å sideways from a site of Se, with 1 Al at 1.84 Å and 2 Mo at 2.08 Å. The two sites are 2.51 Å apart. The Al and the O are 1.85 Å apart.", "largest_moments_μB": ["Mo 0.55", "Mo 0.55", "Mo 0.46", "Mo 0.46", "Mo 0.38", "Mo 0.38", "Al 0.08"], "Bader_charges_e": ["Al +2.32", "O -1.35"], "one_electron_levels_in_the_gap_eV": {"HSE06": ["1.56: up, empty, 76% on Mo, 23% on Se", "1.94: up, empty, 61% on Mo, 36% on Se", "1.04: down, empty, 65% on Mo, 31% on Se", "1.20: down, empty, 65% on Mo, 31% on Se", "1.30: down, empty, 70% on Mo, 25% on Se"], "r²SCAN+rVV10 with spin–orbit coupling": ["0.54: empty", "0.68: empty", "0.74: empty", "1.16: empty"]}, "nearest_atoms": ["Al 0.00 -0.85 0.06", "O 0.00 0.85 0.78", "Mo -1.54 1.86 -0.16", "Mo 1.54 1.86 -0.16", "Se 1.64 -1.94 -1.61", "Se -1.64 -1.94 -1.60", "Se 1.67 -1.91 1.63", "Se -1.67 -1.91 1.63", "Se 0.00 1.01 -1.99", "Se 3.18 0.91 1.56", "Se -3.18 0.91 1.56", "Se -1.59 3.68 1.57", "Se 1.60 3.68 1.57", "Mo -1.70 -3.89 0.01", "Mo 1.70 -3.89 0.01", "Mo 3.36 -1.01 -0.03", "Mo -3.36 -1.01 -0.03"], "next_states_found": [{"higher_by_eV": {"HSE06": 0.02}, "net_spin_μB": 1, "structure": "One Al lies 0.08 Å along the normal and 0.17 Å sideways from a site of Mo, with 1 O at 1.84 Å, 5 Se at 2.54 (×2), 2.58 (×2) and 2.75 Å and 2 Mo at 3.12 Å. One O lies 0.80 Å inwards and 0.05 Å sideways from a site of Se, with 1 Al at 1.84 Å and 2 Mo at 2.07 Å. The two sites are 2.52 Å apart. The Al and the O are 1.84 Å apart. Its moments are opposed (a broken-symmetry state), so this isn't a true gap between multiplets."}]}, {"charge": -1, "method": "HSE06", "net_spin_μB": 2, "structure": "One Al lies 0.25 Å along the normal from a site of Mo, with 1 O at 1.83 Å, 4 Se at 2.45 (×2) and 2.54 (×2) Å and 2 Mo at 3.25 Å. From it, that site's other neighbours are 1 Se at 3.13 Å. One O lies 0.89 Å inwards and 0.09 Å sideways from a site of Se, with 1 Al at 1.83 Å and 2 Mo at 2.07 Å. The two sites are 2.52 Å apart. The Al and the O are 1.82 Å apart.", "largest_moments_μB": ["Mo 0.60", "Mo 0.60", "Mo 0.34", "Mo 0.34", "Se 0.06", "Se 0.06"], "Bader_charges_e": ["Al +2.34", "O -1.36"], "one_electron_levels_in_the_gap_eV": {"HSE06": ["0.19 (×2): up, filled, 60% on Mo, 38% on Se", "0.36: up, filled, 64% on Mo, 32% on Se", "1.74: up, empty, 74% on Mo, 25% on Se", "1.97: up, empty, 60% on Mo, 36% on Se", "0.40: down, filled, 60% on Mo, 37% on Se", "1.32: down, empty, 68% on Mo, 27% on Se", "1.42: down, empty, 64% on Mo, 32% on Se"], "r²SCAN+rVV10 with spin–orbit coupling": ["0.15: filled", "0.20: filled", "0.31: filled", "0.35: filled", "0.82: empty", "0.88: empty", "1.31: empty"]}, "charge_correction_eV": 0.75, "nearest_atoms": ["Al 0.00 -0.88 0.21", "O 0.00 0.88 0.68", "Mo -1.53 1.95 -0.21", "Mo 1.53 1.95 -0.21", "Se 1.58 -1.82 -1.53", "Se -1.59 -1.82 -1.53", "Se 1.69 -1.85 1.71", "Se -1.69 -1.85 1.71", "Se 0.00 1.22 -2.11", "Se 3.15 0.99 1.54", "Se -3.15 0.99 1.54", "Se -1.59 3.75 1.54", "Se 1.59 3.75 1.54", "Mo 1.63 -3.81 0.06", "Mo -1.63 -3.81 0.06", "Mo -3.35 -0.95 -0.01", "Mo 3.35 -0.95 -0.01"], "next_states_found": [{"higher_by_eV": {"HSE06": 0.02}, "net_spin_μB": 0, "structure": "One Al lies 0.22 Å along the normal and 0.05 Å sideways from a site of Mo, with 1 O at 1.83 Å, 4 Se at 2.46 (×2) and 2.54 (×2) Å and 2 Mo at 3.23 Å. From it, that site's other neighbours are 1 Se at 3.09 Å. One O lies 0.88 Å inwards and 0.09 Å sideways from a site of Se, with 1 Al at 1.83 Å and 2 Mo at 2.07 Å. The two sites are 2.51 Å apart. The Al and the O are 1.83 Å apart. Its moments are opposed (a broken-symmetry state), so this isn't a true gap between multiplets."}, {"higher_by_eV": {"HSE06": 0.06}, "net_spin_μB": 2, "structure": "One Al lies 0.21 Å sideways from a site of Mo, with 1 O at 1.84 Å, 5 Se at 2.51, 2.55, 2.60 and 2.63 (×2) Å and 3 Mo at 3.04, 3.10 and 3.28 Å. One O lies 0.77 Å inwards and 0.05 Å sideways from a site of Se, with 1 Al at 1.84 Å and 2 Mo at 2.05 and 2.10 Å. The two sites are 2.51 Å apart. The Al and the O are 1.84 Å apart."}]}, {"charge": -2, "method": "HSE06", "net_spin_μB": 1, "structure": "One Al lies 0.20 Å sideways from a site of Mo, with 1 O at 1.84 Å, 5 Se at 2.50 (×2), 2.58, 2.60 and 2.71 Å and 3 Mo at 3.08, 3.12 and 3.29 Å. One O lies 0.80 Å inwards from a site of Se, with 1 Al at 1.84 Å and 2 Mo at 2.05 and 2.10 Å. The two sites are 2.51 Å apart. The Al and the O are 1.84 Å apart.", "largest_moments_μB": ["Mo 0.62", "Mo 0.29", "Mo 0.28", "Mo 0.26", "Mo -0.26", "Mo -0.25"], "Bader_charges_e": ["Al +2.33", "O -1.35"], "one_electron_levels_in_the_gap_eV": {"HSE06": ["0.05: up, filled, 82% on Se, 13% on Mo", "0.27: up, filled, 63% on Mo, 32% on Se", "0.45: up, filled, 62% on Mo, 34% on Se", "0.58: up, filled, 67% on Mo, 28% on Se", "1.91: up, empty, 73% on Mo, 26% on Se", "0.10: down, filled, 81% on Se, 14% on Mo", "0.49: down, filled, 63% on Mo, 34% on Se", "0.61: down, filled, 66% on Mo, 30% on Se", "1.44: down, empty, 65% on Mo, 30% on Se"], "r²SCAN+rVV10 with spin–orbit coupling": ["0.05 (×2): filled", "0.26: filled", "0.42: filled", "0.45: filled", "0.58 (×2): filled", "0.93: empty"]}, "charge_correction_eV": 2.94, "nearest_atoms": ["Al -0.03 -0.83 -0.02", "O 0.03 0.83 0.76", "Mo 1.54 1.86 -0.16", "Mo -1.56 1.83 -0.17", "Se -1.60 -1.90 1.59", "Se 1.66 -1.93 1.58", "Se -1.59 -1.95 -1.63", "Se 1.67 -1.97 -1.62", "Se 0.01 1.00 -2.01", "Se 3.17 0.87 1.54", "Se -3.16 0.90 1.56", "Se -1.58 3.65 1.56", "Se 1.61 3.67 1.58", "Mo -3.32 -0.99 -0.05", "Mo -1.63 -3.91 0.00", "Mo 1.69 -3.92 0.00", "Mo 3.38 -1.07 -0.04"]}], "lowest_neutral_shapes_of_the_search": [{"method": "r²SCAN+rVV10, roughly, in the small cell", "above_the_lowest_eV": 0.0, "net_spin_μB": 3, "structure": "One Al lies 0.21 Å along the normal and 0.10 Å sideways from a site of Mo, with 1 O at 1.83 Å, 4 Se at 2.50 (×2) and 2.58 (×2) Å and 2 Mo at 3.19 Å. From it, that site's other neighbours are 1 Se at 2.93 Å. One O lies 0.81 Å inwards and 0.08 Å sideways from a site of Se, with 1 Al at 1.83 Å and 2 Mo at 2.09 Å. The two sites are 2.52 Å apart. The Al and the O are 1.82 Å apart."}, {"method": "r²SCAN+rVV10, roughly, in the small cell", "above_the_lowest_eV": 1.05, "net_spin_μB": 1, "structure": "One Al lies 0.06 Å along the normal and 0.70 Å sideways from a site of Mo, with 1 O at 1.81 Å, 5 Se at 2.46, 2.50 (×2), 2.68 and 2.80 Å and 3 Mo at 2.68, 2.85 and 3.21 Å. One O lies 0.70 Å inwards from a site of Se, with 1 Al at 1.81 Å and 2 Mo at 2.09 and 2.14 Å. The two sites are 2.52 Å apart. Of the host's atoms, these have drawn together: Se–Se from 3.31 to 2.42 Å. The Al and the O are 1.81 Å apart."}], "run_times": ["r²SCAN+rVV10 single point in our DFT code (48 atoms): 16 s on 4 vCPUs (AMD EPYC).", "r²SCAN+rVV10 rough relaxations of the search, up to eight in turn, in our DFT code, 23 runs (48 atoms): 75 to 1,865 s each on 4 vCPUs (AMD EPYC 9755).", "relaxations with a learned potential, and not DFT (48 atoms): 7 s on one shared H100.", "r²SCAN+rVV10 single point in our DFT code, 7 runs (108 atoms): 47 to 256 s each on 16 vCPUs (AMD EPYC, AMD EPYC 9755, Intel Xeon 6975P-C).", "r²SCAN+rVV10 relaxation in our DFT code, 14 runs (108 atoms): 163 to 597 s each on 16 vCPUs (AMD EPYC 9755, Intel Xeon 6975P-C).", "HSE06 single point in our DFT code (108 atoms): 20 s on one H200.", "HSE06 relaxation in our DFT code, 18 runs (108 atoms): 16 to 52 s each on one H100.", "HSE06 search for a lower electronic state in our DFT code, 6 runs (108 atoms): 63 to 99 s each on one H100.", "r²SCAN+rVV10 search for a lower electronic state in our DFT code, 8 runs (108 atoms): 499 to 5,246 s each on 16 vCPUs (AMD EPYC 9755, Intel Xeon 6975P-C).", "screened hybrid single point in our DFT code (108 atoms): 43 s on one H200.", "screened hybrid single point with a search for a lower electronic state in our DFT code, 5 runs (108 atoms): 129 to 207 s each on one H100.", "rev-vdW-DF2 single point in our DFT code (108 atoms): 37 s on 16 vCPUs (AMD EPYC).", "rev-vdW-DF2 relaxation with a search for a lower electronic state in our DFT code, 5 runs (108 atoms): 440 to 612 s each on 16 vCPUs (AMD EPYC 9755, Intel Xeon 6975P-C).", "r²SCAN+rVV10 spin–orbit single point in our DFT code (108 atoms): 20 s on one H200.", "r²SCAN+rVV10 spin–orbit single point with a search for a lower electronic state in our DFT code, 5 runs (108 atoms): 54 to 64 s each on one H100."]}